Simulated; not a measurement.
{"formula": "Ca2Pt3AgSi4", "space_group": "P-4m2", "property": "electric field gradients and quadrupole couplings", "method": {"name": "r²SCAN", "program": "dft", "known_error": "In our tests on 74 crystals, 83 quadrupole couplings of various elements lay typically 10% from the measured ones, and within 25% four times in five, though small ones can be far off."}, "notes": ["Spin–orbit coupling is left out, which can move the gradients at and beside Pt. In our tests it moved some heavy elements' by next to nothing, and Bi's in Bi₂Se₃ by over half."], "caution": "Some of these results are doubtful; see the notes after them.", "values": {"sites": null}, "structure": {"cell": {"a": 4.222, "c": 9.956}, "sites": [["Ca", "2g", 0, 0.5, 0.2549], ["Pt", "1a", 0, 0, 0], ["Pt", "2g", 0, 0.5, 0.6222], ["Ag", "1b", 0.5, 0.5, 0], ["Si", "1c", 0.5, 0.5, 0.5], ["Si", "1d", 0, 0, 0.5], ["Si", "2g", 0, 0.5, 0.8623]], "relaxed_in": "r²SCAN", "starting_structure": "a calculated one from the Alexandria database"}, "ground_state": {"method": "r²SCAN", "program": "dft", "energy_above_hull_meV_per_atom": 25, "magnetic_order": "none"}, "notes_on_the_results": {"notes": ["The gradients are for atoms at rest. Vzz is the tensor's principal value of largest size, in 10²¹ V/m², and η its asymmetry. A site's number counts its element's sites in the structure's order. None is given as a value, since a gradient at Pt didn't settle.", "The gradient at Pt1 didn't settle, since its Vzz of about −0.54 changes by 0.37 on a coarser mesh of k-points.", "At Pt2, Vzz = +1.41 at right angles to c and η = 0.12. A coarser mesh of k-points changes it by 18%.", "By Löwdin's projections, Pt2's d orbitals hold 8.95 electrons, and dxy + dx²−y² − (dxz + dyz)/2 − dz² is +0.02, with z along the axis of Vzz. These counts move charge from anions to cations, so they compare only between sites with like neighbours, and to about 0.03 electron. A positive imbalance makes Vzz more positive, but uneven p orbitals, which aren't counted, often outweigh it.", "Vzz at other sites: Ca +1.14, Ag +3.98, Si1 −2.13, Si2 −2.21, Si3 +0.69 (with η = 0.87, so of unsure sign).", "At another element's site that isn't called unsure, a coarser mesh of k-points may change the gradient by up to a quarter, or by 0.04 × 10²¹ V/m² where it is small."]}, "run_times": {"this_property": ["r²SCAN single point with electric field gradients (10 atoms, 2,250 k-points, 800 eV cutoff): 51 s on 16 vCPUs (AMD EPYC).", "r²SCAN single point with electric field gradients (10 atoms, 1,024 k-points, 800 eV cutoff): 99 s on 4 vCPUs (AMD EPYC).", "r²SCAN single point (10 atoms, 486 k-points): 40 s on 4 vCPUs (AMD EPYC).", "Together these used 23 vCPU-minutes."]}}